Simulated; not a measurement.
{"formula": "Sr3GaTi2O9", "space_group": "P-3m1", "property": "plasma frequency and Fermi velocity", "method": {"name": "r²SCAN", "program": "The DFT code and BoltzTraP2 26.3.1", "known_error": "In our tests on 28 metals, its plasma frequencies missed the measured ones by 13% in the median and were mostly too high, most of all in the magnets Fe and FeSn, at 1.7 and 2.6 times the measured."}, "notes": ["BoltzTraP2 interpolated the bands from 885 irreducible k-points. The sums over the Fermi surface are at 300 K, without spin–orbit coupling. The plasma frequency is Drude's, unscreened. All electrons are taken to have one mean free path λ, which isn't calculated. Correlations that make electrons heavier are left out.", "These are the figures of the magnetic order that is given, and can change much with that order.", "The remaining notes are on the crystal's structure and ground state.", "r²SCAN can give a metal moments that are too large, or that the real one lacks, and can choose the wrong order."], "caution": "The crystal's structure or ground state is in some doubt; see the notes after the results.", "values": {"plasma_frequency_eV": 1.81, "rms_fermi_velocity_1e5_m_per_s": 2.32, "resistivity_times_mean_free_path_1e-16_ohm_m2": 38.0, "lowest_plasma_frequency_eV": 1.8, "highest_plasma_frequency_eV": 1.81, "resistivity_times_mean_free_path_along_best_axis_1e-16_ohm_m2": 37.8, "resistivity_times_mean_free_path_along_worst_axis_1e-16_ohm_m2": 38.5, "spin_polarisation_of_current_percent": -94}, "structure": {"cell": {"a": 5.524, "c": 6.767}, "sites": [["Sr", "1a", 0, 0, 0], ["Sr", "2d", "1/3", "2/3", 0.333], ["Ga", "1b", 0, 0, 0.5], ["Ti", "2d", "1/3", "2/3", 0.8265], ["O", "3e", 0.5, 0, 0], ["O", "6i", 0.1673, 0.8327, 0.6681]], "relaxed_in": "r²SCAN", "starting_structure": "a calculated one from the Alexandria database"}, "ground_state": {"method": "r²SCAN", "program": "dft", "energy_above_hull_meV_per_atom": 42, "magnetic_order": "ferromagnetic", "kind_of_order_is_decided_in_this_method": false}, "notes_on_the_results": {"notes": ["The plasma frequency is 1.81 eV in the ab plane and 1.80 along c, with a root mean square of 1.81.", "The resistivity times λ is 37.8 × 10⁻¹⁶ Ω m² in the ab plane and 38.5 along c, with a harmonic mean of 38.0.", "The mean plasma frequency is 0.31 eV for the majority spin and 1.78 eV for the minority spin, which add in squares. In these sums the two spins have 0.05 and 0.23 states per eV and atom, with root-mean-square velocities of 0.94 and 2.53 × 10⁵ m/s. With one relaxation time, the current's spin polarisation is 94%, in favour of the minority spin.", "The remaining notes are on the crystal's structure and ground state.", "The magnetic order is undecided, since the lowest states are too close to rank with confidence.", "The ground state's Fermi level lies about 0.3 eV below a gap of about 2.9 eV, with 1 hole between them for every 15 atoms. The crystal's carriers and moments are those of holes in its anions' p bands. A functional without exact exchange spreads such holes too far, and so can a hybrid on the same symmetric structure. A real crystal would probably trap them, on single anions or in bonds between two, and not be a magnetic metal."]}, "run_times": {"this_property": ["r²SCAN single point with band energies, 8 runs (15 atoms, 486 k-points, spin-polarised): from 19 s (bands at 60 k-points) to 33 s (bands at 394 k-points) on 16 vCPUs (AMD EPYC), summing to 3.5 min.", "BoltzTraP2, band interpolation and Boltzmann transport, 4 runs (15 atoms): from 5 s (15 bands, 60 irreducible k-points) to 12 s (15 bands, 885 irreducible k-points) on 4 vCPUs (AMD EPYC), summing to 29 s.", "Together these used 58 vCPU-minutes."]}}